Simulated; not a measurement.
{"formula": "YAuO3", "space_group": "Pbcm", "property": "Seebeck coefficient against doping and temperature", "of": {"carriers": "holes"}, "method": {"name": "Boltzmann equation at a constant relaxation time, on HSE06's bands with spin–orbit coupling, as our own script fitted them to its levels and r²SCAN's", "program": "The DFT code and BoltzTraP2 26.3.1", "known_error": "In our only tests with gaps over 1 eV in r²SCAN, on three oxides and TiCoSb, whose gaps reach 2.2 eV, it fell short of all 14 measured coefficients, typically by a third. Our checks add no k-points between the lines that a note describes, so a value can occasionally be off by several times what they show, above all where many bands cross near an edge, as in a supercell."}, "notes": ["Each mass is that of one parabolic band with as many holes and the same conductivity or Seebeck coefficient.", "The values without an axis are for grains of all orientations side by side.", "While one sign of carrier conducts, the coefficient depends on how the relaxation time changes with energy, and not on its length. The second set of values has scattering in proportion to the density of states, which in doped crystals missed measurements by more, nearly always falling short, and sometimes had the wrong sign.", "Doping only moves the Fermi level in the static crystal's bands, which is crude at 10²¹ per cm³. Phonon drag and polarons are left out, and whether the crystal can be so doped or so heated isn't calculated.", "The remaining notes are on the crystal's structure and ground state.", "In our tests on compounds of Rh, Ir, Pd, Pt or Au with oxygen or a halogen, the gap in r²SCAN was typically 30 to 50% narrower than HSE06's, which may itself be too wide."], "caution": "Some of these results are doubtful; see the notes after them.", "structure": {"cell": {"a": 3.788, "b": 12.748, "c": 5.537}, "sites": [["Y", "4d", 0.2372, 0.0765, 0.25], ["Au", "4d", 0.4426, 0.8305, 0.25], ["O", "4c", 0.2939, 0.25, 0], ["O", "8e", 0.2443, 0.5758, 0.0003]], "relaxed_in": "r²SCAN", "starting_structure": "a calculated one from the Alexandria database"}, "values": {"net_doping_per_cm3": [1e+18, 1e+19, 1e+20, 1e+21], "seebeck_coefficient_microvolt_per_K": {"300 K": [688, 490, 297, 128], "600 K": [772, 574, 376, 183], "900 K": [811, 613, 415, 218]}, "seebeck_coefficient_with_scattering_by_density_of_states_microvolt_per_K": {"300 K": [605, 407, 215, 67], "600 K": [710, 512, 316, 132], "900 K": [764, 566, 368, 175]}, "seebeck_coefficient_by_axis_microvolt_per_K": {"a": {"300 K": [648, 450, 258, 102], "600 K": [764, 566, 370, 189], "900 K": [832, 634, 437, 248]}, "b": {"300 K": [683, 485, 292, 118], "600 K": [760, 562, 364, 169], "900 K": [797, 599, 400, 203]}, "c": {"300 K": [698, 500, 307, 138], "600 K": [782, 584, 386, 192], "900 K": [818, 620, 422, 224]}}, "conductivity_over_relaxation_time_1e18_per_ohm_m_s": {"300 K": [0.013, 0.13, 1.2, 11], "600 K": [0.0088, 0.088, 0.87, 7.8], "900 K": [0.0064, 0.064, 0.64, 5.9]}, "conductivity_over_relaxation_time_by_axis_1e18_per_ohm_m_s": {"a": {"300 K": [0.0027, 0.027, 0.25, 1.6], "600 K": [0.0015, 0.015, 0.15, 1.3], "900 K": [0.0011, 0.011, 0.11, 1.0]}, "b": {"300 K": [0.016, 0.16, 1.6, 13], "600 K": [0.01, 0.1, 1.0, 8.9], "900 K": [0.0072, 0.072, 0.71, 6.4]}, "c": {"300 K": [0.019, 0.19, 1.9, 17], "600 K": [0.014, 0.14, 1.4, 13], "900 K": [0.011, 0.11, 1.1, 10]}}, "fermi_level_below_the_valence_band_top_eV": {"300 K": [-0.14, -0.08, -0.02, 0.06], "600 K": [-0.35, -0.23, -0.11, 0.02], "900 K": [-0.58, -0.4, -0.22, -0.03]}, "conductivity_mass_in_electron_masses": {"300 K": [2.2, 2.2, 2.3, 2.7], "600 K": [3.2, 3.2, 3.3, 3.6], "900 K": [4.4, 4.4, 4.4, 4.8]}, "seebeck_mass_in_electron_masses": {"300 K": [4.5, 4.5, 4.6, 4.9], "600 K": [4.3, 4.3, 4.3, 4.2], "900 K": [3.9, 3.9, 3.9, 3.7]}, "highest_power_factor_over_relaxation_time_1e10_W_per_m_K2_s": {"300 K": 18, "600 K": 26, "900 K": 28}, "doping_at_that_power_factor_per_cm3": {"300 K": 7e+20, "600 K": 1e+21, "900 K": 1e+21}, "seebeck_coefficient_at_that_power_factor_microvolt_per_K": {"300 K": 154, "600 K": 183, "900 K": 218}, "gap_of_these_bands_eV": 3.74}, "ground_state": {"method": "r²SCAN", "program": "dft", "energy_above_hull_meV_per_atom": 0, "magnetic_order": "none"}, "notes_on_the_results": {"notes": ["The bands are r²SCAN's, corrected by a fit to HSE06's own levels at 38 k-points. Near the edges the fit misses a point that is left out of it by about 4 meV, on average.", "The bands have a gap of 3.74 eV, against a gap of 2.47 eV in r²SCAN with spin–orbit coupling.", "The sums count the calculated bands' states within 1.2 eV of the band edges, with BoltzTraP2's limit on the Fermi function's argument (fd._FD_XMAX) set to 60. For the second set, our script finds the mean squared velocity at each energy in bins of 0.005 meV, on up to eight randomly shifted k-meshes.", "BoltzTraP2 interpolated the bands from 953 k-points that symmetry leaves distinct, and misses further points near the edges by about 2 meV. The crystal's lattice planes lie up to 12.7 Å apart, so each k-point near a band edge was put on a line of 16 across the zone, at right angles to those planes. As a check, the sums were repeated with lines of half as many, and with a Fourier series that is smoother from one line to the next, each time with other random shifts. That changes the given tables of Seebeck coefficients and conductivities by 2% or less, with a coefficient's size taken as at least 86 μV/K and at most 500.", "The highest power factor is sought among the dopings of 10¹⁷ to 10²¹ per cm³ that give the coefficient the carriers' own sign, and leave the Fermi level within 0.5 eV of the gap. At 600 and 900 K it is still rising at one of those limits."]}, "run_times": {"this_property": ["r²SCAN+SOC single point with band energies, 10 runs (20 atoms, 32 k-points): from 8 s (bands at 4 k-points) to 61 s (bands at 36 k-points) on 16 vCPUs, summing to 4.3 min.", "Gaussian-process model of a hybrid's correction to the bands, 3 runs: 2 to 3 s each on 4 vCPUs (AMD EPYC), summing to 7 s.", "HSE06+SOC single point with band energies, 4 runs (20 atoms, 18 k-points, light settings): from 49 s (bands at 6 k-points) to 2.4 min (bands at 9 k-points) on 32 vCPUs, summing to 6.5 min.", "r²SCAN+SOC single point with band energies, 9 runs (20 atoms, 32 k-points): from 70 s to 2.2 min (both of those: bands at 74 k-points) on 16 vCPUs (Intel Xeon), summing to 14 min.", "BoltzTraP2, band interpolation and Boltzmann transport, 3 runs (20 atoms, 17 bands): from 59 s (953 irreducible k-points) to 73 s (515 irreducible k-points) on 4 vCPUs (Intel Xeon), summing to 3.2 min.", "Together these used 8.6 vCPU-hours."]}}